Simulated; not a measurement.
{"pair": "Pd–Lu", "atomic_numbers": [46, 71], "series": ["Short-range repulsion between Pd and another atom", "Short-range repulsion between Lu and another atom"], "about": "The energy of two neutral atoms as they're pushed together, over that of the separate atoms in the same method. It sets how an ion scatters and slows in plasma etching, sputtering and implantation. Each value is that of the lowest electronic state found with the nuclei at rest. A real collision can be too fast to stay in that state, and can eject electrons, and in a solid the neighbours change the last few eV.", "method": "All-electron calculations in PySCF, spin-unrestricted, with scalar relativity (spin-free X2C), Gaussian nuclei, density fitting and no spin–orbit coupling. The basis is Dyall's uncontracted all-electron triple-zeta one, to which we added even-tempered diffuse functions, and d and f functions in its gaps. It has no counterpoise correction. Of the functionals, r²SCAN is the main one, and only ωB97M-V has a term for dispersion.", "search": "At each distance r²SCAN searched the spins and the numbers of filled σ, π, δ and φ orbitals, in the like double-zeta basis, with real orbitals and the symmetry C2v. It moved one electron at a time, tried the neighbouring distances' configurations and orbitals, and tried opposite spins on the two atoms. The other methods ranked up to twelve of its configurations within 2 eV of its lowest, in that basis. Its own lowest few and each of theirs were then run in the triple-zeta basis, where each method gives its lowest. They all start from r²SCAN's orbitals, so they can miss a state that it puts higher or lacks, as where Hartree–Fock would part the two spins further, or slide into another of the same symmetry. No solution's stability was tested, so one may be a saddle point, and too high. For each free atom, up to eight within 2 eV were run in every method. A d-block atom was also run from every high-spin filling of its s and d orbitals, and of their hybrids. Under about 100 eV, Hartree–Fock then made a like search of its own for the pair, and gives the lower of its two results. MP2 and CCSD(T) weren't run on that search's states.", "correlated_methods": "CCSD(T) is unrestricted MP2 in the triple-zeta basis, plus the difference between CCSD(T) and MP2 in the double-zeta one, without its highest empty orbitals. For the pair it's the lowest over the configurations that are lowest in r²SCAN, ωB97M-V or MP2. A run with an amplitude over 0.6 has broken down, and isn't counted, for the pair or for an atom. CCSD(T) also needs the same Hartree–Fock determinant in both bases. So under 100 eV it isn't given where a jump in the difference between their MP2 correlation energies suggests otherwise, as at about 0.2% of points. MP2 and CCSD(T) correlate the outer 33 of the 117 electrons, and are given only at distances where a gap still lies between those and the rest. In MP2 tests of four heavy pairs that freeze shallow shells, that raised the repulsion by up to 4% at 20 to 110 eV, and by up to 16% at a few eV.", "formulas": "ZBL, Kr–C and Molière aren't calculations of this pair. They're the general screened Coulomb formulas that simulators of sputtering and implantation use, with the last two on Firsov's screening length, as in SDTrimSP's manual (Mutzke et al., report IPP 2019-02).", "numerical_checks": "A sample of 89 pairs was searched again, about twice as widely. Atoms with open d shells are the hardest to search, and there is one such atom in 39 of those pairs, and two in 14. Of the sample's 1845 distances, the second search was over 0.05 eV lower at 5 (at worst by 0.08 eV, for Mg–La at 2.2 Å, or 4% of its energy of 2.11 eV), and the first at 4 (at worst by 0.12 eV, for Br–Zr at 2 Å, or 7.1% of its energy of -1.67 eV). At 24 test geometries of 12 pairs, a much finer grid, exact integrals on the same density, and dropping fewer nearly dependent functions each moved r²SCAN's repulsion by at most 0.004 eV, and at most 0.7%.", "lab_check": "This sort of pair hasn't been checked against measurements, which we have only for pairs of noble gases. Pairs of noble gases missed our check against 26 curves of 14 pairs, which were fitted to the scattering of fast beams between 1954 and 1974, and mostly come from one review (Leonas, Sov. Phys. Usp. 15, 266 (1973)). At the middles of those curves, from 0.4 to 78 eV, r²SCAN's closest approach is off by a mean 5.4% (the mark was 5%, the signed mean is +3.7% and the worst 13%), CCSD(T)'s by 5.4% and the ZBL formula's by 9.7%. In its changes between pairs, of a mean 0.61 Å, r²SCAN is off by 21% (the mark was a third), with the right sign in 219 of the 222 over 0.1 Å.", "free_atoms_in_r²SCAN": {"Pd": {"spin": 0, "highest_filled_level_eV": -4.03, "spin_in_other_methods": {"Hartree–Fock": 2}}, "Lu": {"spin": 1, "highest_filled_level_eV": -2.62}}, "energies_eV": [{"distance_Å": 0.35, "r²SCAN": 10821.5, "LDA": 10799.3, "PBE0": 10816.4, "ωB97M-V": 10822.5, "Hartree–Fock": 10827.7, "ZBL": 11848.2, "Kr–C": 10610.5, "Molière": 12183.3}, {"distance_Å": 0.4, "r²SCAN": 7387.8, "LDA": 7370.0, "PBE0": 7383.5, "ωB97M-V": 7388.9, "Hartree–Fock": 7390.3, "ZBL": 8134.1, "Kr–C": 7210.7, "Molière": 8661.8}, {"distance_Å": 0.45, "r²SCAN": 5134.6, "LDA": 5120.9, "PBE0": 5131.5, "ωB97M-V": 5135.8, "Hartree–Fock": 5134.7, "MP2": 5142.0, "CCSD(T)": 5140.4, "ZBL": 5743.3, "Kr–C": 5034.4, "Molière": 6286.6}, {"distance_Å": 0.5, "r²SCAN": 3597.5, "LDA": 3587.0, "PBE0": 3595.1, "ωB97M-V": 3598.6, "Hartree–Fock": 3595.2, "ZBL": 4148.2, "Kr–C": 3594.2, "Molière": 4632.4}, {"distance_Å": 0.6, "r²SCAN": 1902.2, "LDA": 1895.2, "PBE0": 1901.4, "ωB97M-V": 1904.3, "Hartree–Fock": 1902.1, "ZBL": 2281.1, "Kr–C": 1931.6, "Molière": 2597.9}, {"distance_Å": 0.7, "r²SCAN": 1076.3, "LDA": 1071.3, "PBE0": 1076.3, "ωB97M-V": 1078.7, "Hartree–Fock": 1077.8, "ZBL": 1322.4, "Kr–C": 1094.7, "Molière": 1501.6}, {"distance_Å": 0.8, "r²SCAN": 622.9, "LDA": 619.2, "PBE0": 623.3, "ωB97M-V": 625.4, "Hartree–Fock": 625.5, "ZBL": 797.5, "Kr–C": 644.4, "Molière": 886.6}, {"distance_Å": 0.9, "r²SCAN": 364.9, "LDA": 362.0, "PBE0": 365.7, "ωB97M-V": 367.4, "Hartree–Fock": 368.1, "MP2": 364.4, "CCSD(T)": 366.3, "ZBL": 496.3, "Kr–C": 389.8, "Molière": 531.9}, {"distance_Å": 1.0, "r²SCAN": 217.8, "LDA": 215.5, "PBE0": 218.7, "ωB97M-V": 220.1, "Hartree–Fock": 221.2, "MP2": 216.8, "CCSD(T)": 218.8, "ZBL": 317.1, "Kr–C": 240.5, "Molière": 323.1}, {"distance_Å": 1.1, "r²SCAN": 132.2, "LDA": 130.3, "PBE0": 133.1, "ωB97M-V": 134.3, "Hartree–Fock": 135.8, "MP2": 131.0, "CCSD(T)": 133.1, "ZBL": 207.4, "Kr–C": 150.7, "Molière": 198.3}, {"distance_Å": 1.2, "r²SCAN": 80.81, "LDA": 79.12, "PBE0": 81.75, "ωB97M-V": 82.84, "Hartree–Fock": 84.4, "MP2": 79.68, "CCSD(T)": 81.65, "ZBL": 138.5, "Kr–C": 95.45, "Molière": 122.7}, {"distance_Å": 1.3, "r²SCAN": 49.14, "LDA": 47.49, "PBE0": 50.04, "ωB97M-V": 51.0, "Hartree–Fock": 52.59, "MP2": 48.11, "CCSD(T)": 49.93, "ZBL": 94.23, "Kr–C": 61.01, "Molière": 76.44}, {"distance_Å": 1.4, "r²SCAN": 29.13, "LDA": 27.53, "PBE0": 29.95, "ωB97M-V": 30.84, "Hartree–Fock": 32.64, "MP2": 28.28, "CCSD(T)": 29.87, "ZBL": 65.24, "Kr–C": 39.28, "Molière": 47.91}, {"distance_Å": 1.5, "r²SCAN": 16.41, "LDA": 14.93, "PBE0": 17.22, "ωB97M-V": 18.06, "Hartree–Fock": 20.01, "MP2": 15.75, "CCSD(T)": 17.13, "ZBL": 45.87, "Kr–C": 25.43, "Molière": 30.18}, {"distance_Å": 1.6, "r²SCAN": 8.379, "LDA": 7.016, "PBE0": 9.181, "ωB97M-V": 9.976, "Hartree–Fock": 11.87, "MP2": 7.877, "CCSD(T)": 9.056, "ZBL": 32.7, "Kr–C": 16.55, "Molière": 19.1}, {"distance_Å": 1.8, "r²SCAN": 0.235, "LDA": -0.927, "PBE0": 1.01, "ωB97M-V": 1.734, "Hartree–Fock": 3.497, "MP2": -0.017, "CCSD(T)": 0.823, "ZBL": 17.23, "Kr–C": 7.095, "Molière": 7.735}, {"distance_Å": 2.0, "r²SCAN": -2.768, "LDA": -3.789, "PBE0": -2.049, "ωB97M-V": -1.389, "Hartree–Fock": 0.254, "MP2": -2.827, "CCSD(T)": -2.261, "ZBL": 9.437, "Kr–C": 3.081, "Molière": 3.172}, {"distance_Å": 2.2, "r²SCAN": -3.66, "LDA": -4.577, "PBE0": -3.018, "ωB97M-V": -2.431, "Hartree–Fock": -0.912, "MP2": -3.579, "CCSD(T)": -3.227, "ZBL": 5.321, "Kr–C": 1.352, "Molière": 1.314}], "closest_approach": {"about": "The turning point of a head-on collision with that energy in the centre-of-mass frame, by interpolating each method's energies.", "values": [{"energy_eV": 1, "distance_Å": {"r²SCAN": 1.769, "LDA": 1.729, "PBE0": 1.8, "ωB97M-V": 1.833, "Hartree–Fock": 1.933, "MP2": 1.759, "CCSD(T)": 1.793, "ZBL": 2.824, "Kr–C": 2.274, "Molière": 2.262}, "formulas'_errors_in_%_of_r²SCAN's_distance": {"ZBL": 59.6, "Kr–C": 28.5, "Molière": 27.9}, "of_the_methods_but_Hartree–Fock": {"spread_in_%_of_r²SCAN's_distance": 5.8, "against_ZBL": "all stop the atoms closer together"}}, {"energy_eV": 3, "distance_Å": {"r²SCAN": 1.708, "LDA": 1.677, "PBE0": 1.73, "ωB97M-V": 1.753, "Hartree–Fock": 1.821, "MP2": 1.698, "CCSD(T)": 1.725, "ZBL": 2.408, "Kr–C": 2.006, "Molière": 2.013}, "formulas'_errors_in_%_of_r²SCAN's_distance": {"ZBL": 41.0, "Kr–C": 17.5, "Molière": 17.8}, "of_the_methods_but_Hartree–Fock": {"spread_in_%_of_r²SCAN's_distance": 4.4, "against_ZBL": "all stop the atoms closer together"}}, {"energy_eV": 10, "distance_Å": {"r²SCAN": 1.575, "LDA": 1.556, "PBE0": 1.587, "ωB97M-V": 1.6, "Hartree–Fock": 1.631, "MP2": 1.568, "CCSD(T)": 1.585, "ZBL": 1.98, "Kr–C": 1.719, "Molière": 1.743}, "formulas'_errors_in_%_of_r²SCAN's_distance": {"ZBL": 25.7, "Kr–C": 9.1, "Molière": 10.6}, "of_the_methods_but_Hartree–Fock": {"spread_in_%_of_r²SCAN's_distance": 2.8, "against_ZBL": "all stop the atoms closer together"}}, {"energy_eV": 30, "distance_Å": {"r²SCAN": 1.395, "LDA": 1.385, "PBE0": 1.4, "ωB97M-V": 1.405, "Hartree–Fock": 1.417, "MP2": 1.389, "CCSD(T)": 1.399, "ZBL": 1.626, "Kr–C": 1.462, "Molière": 1.501}, "formulas'_errors_in_%_of_r²SCAN's_distance": {"ZBL": 16.6, "Kr–C": 4.8, "Molière": 7.7}, "of_the_methods_but_Hartree–Fock": {"spread_in_%_of_r²SCAN's_distance": 1.5, "against_ZBL": "all stop the atoms closer together"}}, {"energy_eV": 100, "distance_Å": {"r²SCAN": 1.157, "LDA": 1.153, "PBE0": 1.159, "ωB97M-V": 1.161, "Hartree–Fock": 1.164, "MP2": 1.154, "CCSD(T)": 1.158, "ZBL": 1.284, "Kr–C": 1.19, "Molière": 1.243}, "formulas'_errors_in_%_of_r²SCAN's_distance": {"ZBL": 11.0, "Kr–C": 2.9, "Molière": 7.5}, "of_the_methods_but_Hartree–Fock": {"spread_in_%_of_r²SCAN's_distance": 0.7, "against_ZBL": "all stop the atoms closer together"}}, {"energy_eV": 300, "distance_Å": {"r²SCAN": 0.938, "LDA": 0.936, "PBE0": 0.938, "ωB97M-V": 0.939, "Hartree–Fock": 0.94, "MP2": 0.938, "CCSD(T)": 0.939, "ZBL": 1.013, "Kr–C": 0.954, "Molière": 1.015}, "formulas'_errors_in_%_of_r²SCAN's_distance": {"ZBL": 8.0, "Kr–C": 1.7, "Molière": 8.3}, "of_the_methods_but_Hartree–Fock": {"spread_in_%_of_r²SCAN's_distance": 0.4, "against_ZBL": "all stop the atoms closer together"}}, {"energy_eV": 1000, "distance_Å": {"r²SCAN": 0.713, "LDA": 0.712, "PBE0": 0.713, "ωB97M-V": 0.714, "Hartree–Fock": 0.714, "ZBL": 0.754, "Kr–C": 0.717, "Molière": 0.777}, "formulas'_errors_in_%_of_r²SCAN's_distance": {"ZBL": 5.8, "Kr–C": 0.5, "Molière": 8.9}, "of_the_methods_but_Hartree–Fock": {"spread_in_%_of_r²SCAN's_distance": 0.2, "against_ZBL": "all stop the atoms closer together"}}, {"energy_eV": 3000, "distance_Å": {"r²SCAN": 0.527, "LDA": 0.527, "PBE0": 0.527, "ωB97M-V": 0.527, "Hartree–Fock": 0.527, "ZBL": 0.553, "Kr–C": 0.528, "Molière": 0.575}, "formulas'_errors_in_%_of_r²SCAN's_distance": {"ZBL": 4.9, "Kr–C": 0.2, "Molière": 9.0}, "of_the_methods_but_Hartree–Fock": {"spread_in_%_of_r²SCAN's_distance": 0.1, "against_ZBL": "all stop the atoms closer together"}}]}, "momentum_transfer_cross_section": {"about": "The classical scattering integral of 1 − cos θ over the impact area, at that energy in the centre-of-mass frame, by our own quadrature. A calculated curve counts only where it's positive, so the pair's attraction is left out. The nuclear stopping is the energy that the moving atom loses to one at rest, integrated over the impact area, and so is that area times half its loss in a head-on collision. It's for the elements' mean masses, and leaves out electronic stopping.", "values": [{"energy_eV": 100, "area_Å²": {"r²SCAN": 4.77, "LDA": 4.74, "PBE0": 4.79, "ωB97M-V": 4.81, "Hartree–Fock": 4.83, "MP2": 4.74, "CCSD(T)": 4.79, "ZBL": 5.95, "Kr–C": 5.03, "Molière": 5.42}, "formulas'_errors_in_%_of_r²SCAN's_area": {"ZBL": 24.8, "Kr–C": 5.5, "Molière": 13.7}, "nuclear_stopping": {"Pd on Lu": {"energy_in_the_laboratory_eV": 161, "eV_Å²": {"r²SCAN": 361.0, "ZBL": 450.0}}, "Lu on Pd": {"energy_in_the_laboratory_eV": 264, "eV_Å²": {"r²SCAN": 593.0, "ZBL": 740.0}}}}, {"energy_eV": 300, "area_Å²": {"r²SCAN": 3.2, "LDA": 3.19, "PBE0": 3.2, "ωB97M-V": 3.21, "Hartree–Fock": 3.21, "MP2": 3.19, "CCSD(T)": 3.2, "ZBL": 3.77, "Kr–C": 3.32, "Molière": 3.7}, "formulas'_errors_in_%_of_r²SCAN's_area": {"ZBL": 17.9, "Kr–C": 3.7, "Molière": 15.8}, "nuclear_stopping": {"Pd on Lu": {"energy_in_the_laboratory_eV": 482, "eV_Å²": {"r²SCAN": 725.0, "ZBL": 855.0}}, "Lu on Pd": {"energy_in_the_laboratory_eV": 793, "eV_Å²": {"r²SCAN": 1190.0, "ZBL": 1410.0}}}}, {"energy_eV": 1000, "area_Å²": {"r²SCAN": 1.91, "LDA": 1.91, "PBE0": 1.91, "ωB97M-V": 1.91, "Hartree–Fock": 1.91, "ZBL": 2.15, "Kr–C": 1.94, "Molière": 2.25}, "formulas'_errors_in_%_of_r²SCAN's_area": {"ZBL": 12.7, "Kr–C": 1.5, "Molière": 17.9}, "nuclear_stopping": {"Pd on Lu": {"energy_in_the_laboratory_eV": 1608, "eV_Å²": {"r²SCAN": 1440.0, "ZBL": 1630.0}}, "Lu on Pd": {"energy_in_the_laboratory_eV": 2644, "eV_Å²": {"r²SCAN": 2370.0, "ZBL": 2680.0}}}}, {"energy_eV": 3000, "area_Å²": {"r²SCAN": 1.08, "LDA": 1.08, "PBE0": 1.08, "ωB97M-V": 1.08, "Hartree–Fock": 1.08, "ZBL": 1.2, "Kr–C": 1.09, "Molière": 1.29}, "formulas'_errors_in_%_of_r²SCAN's_area": {"ZBL": 10.6, "Kr–C": 0.6, "Molière": 19.3}, "nuclear_stopping": {"Pd on Lu": {"energy_in_the_laboratory_eV": 4825, "eV_Å²": {"r²SCAN": 2460.0, "ZBL": 2720.0}}, "Lu on Pd": {"energy_in_the_laboratory_eV": 7932, "eV_Å²": {"r²SCAN": 4040.0, "ZBL": 4470.0}}}}]}, "electronic_states": {"about": "In r²SCAN. The screening is the energy as a share of the bare nuclei's repulsion. The spin is the excess of electrons with one spin over those with the other, or 2S. Where S² is well over S(S + 1), the determinant mixes several spin states, and its spin needn't be the true ground state's. Other methods' spins are given where their lowest configuration's differs. A dipole is positive if the second atom's end is. The next configuration's energy is over the lowest's, and is given only where one that was run lies within 1 eV. It has to differ in its numbers of σ, π, δ or φ electrons, or of doubly filled orbitals.", "values": [{"distance_Å": 0.35, "screening": 0.0805, "electrons": "41 σ, 48 π, 24 δ, 4 φ", "spin": 1, "S²": 0.75, "highest_filled_level_eV": -4.01, "dipole_D": 1.99, "starts_tried": 8}, {"distance_Å": 0.4, "screening": 0.0628, "electrons": "41 σ, 48 π, 24 δ, 4 φ", "spin": 1, "S²": 0.75, "highest_filled_level_eV": -2.61, "dipole_D": 2.1, "next_configuration_eV": 0.57, "starts_tried": 23}, {"distance_Å": 0.45, "screening": 0.0491, "electrons": "43 σ, 48 π, 22 δ, 4 φ", "spin": 3, "S²": 3.76, "highest_filled_level_eV": -3.43, "dipole_D": -2.16, "next_configuration_eV": 0.29, "starts_tried": 23}, {"distance_Å": 0.5, "screening": 0.0382, "electrons": "43 σ, 50 π, 20 δ, 4 φ", "spin": 3, "S²": 3.75, "highest_filled_level_eV": -3.37, "dipole_D": 1.74, "next_configuration_eV": 0.21, "starts_tried": 24}, {"distance_Å": 0.6, "screening": 0.0243, "electrons": "43 σ, 50 π, 20 δ, 4 φ", "spin": 3, "S²": 3.75, "highest_filled_level_eV": -3.1, "dipole_D": 3.16, "next_configuration_eV": 0.57, "starts_tried": 20}, {"distance_Å": 0.7, "screening": 0.016, "electrons": "43 σ, 50 π, 20 δ, 4 φ", "spin": 3, "S²": 3.75, "highest_filled_level_eV": -3.63, "dipole_D": 4.65, "next_configuration_eV": 0.7, "starts_tried": 18}, {"distance_Å": 0.8, "screening": 0.0106, "electrons": "43 σ, 50 π, 20 δ, 4 φ", "spin": 3, "S²": 3.75, "highest_filled_level_eV": -3.56, "dipole_D": 4.08, "next_configuration_eV": 0.45, "starts_tried": 19}, {"distance_Å": 0.9, "screening": 0.00698, "electrons": "43 σ, 50 π, 20 δ, 4 φ", "spin": 3, "S²": 3.75, "highest_filled_level_eV": -3.52, "dipole_D": 3.99, "spin_in_other_methods": {"LDA": 1, "PBE0": 1, "ωB97M-V": 1, "CCSD(T)": 1}, "next_configuration_eV": 0.11, "starts_tried": 19}, {"distance_Å": 1.0, "screening": 0.00463, "electrons": "44 σ, 49 π, 20 δ, 4 φ", "spin": 1, "S²": 0.77, "highest_filled_level_eV": -3.48, "dipole_D": 3.83, "spin_in_other_methods": {"Hartree–Fock": 3}, "next_configuration_eV": 0.14, "starts_tried": 18}, {"distance_Å": 1.1, "screening": 0.00309, "electrons": "44 σ, 49 π, 20 δ, 4 φ", "spin": 1, "S²": 0.76, "highest_filled_level_eV": -3.37, "dipole_D": 3.72, "spin_in_other_methods": {"Hartree–Fock": 3}, "next_configuration_eV": 0.38, "starts_tried": 14}, {"distance_Å": 1.2, "screening": 0.00206, "electrons": "44 σ, 49 π, 20 δ, 4 φ", "spin": 1, "S²": 0.77, "highest_filled_level_eV": -3.25, "dipole_D": 3.46, "next_configuration_eV": 0.28, "starts_tried": 18}, {"distance_Å": 1.3, "screening": 0.00136, "electrons": "44 σ, 49 π, 20 δ, 4 φ", "spin": 1, "S²": 0.81, "highest_filled_level_eV": -3.12, "dipole_D": 3.09, "next_configuration_eV": 0.07, "starts_tried": 18}, {"distance_Å": 1.4, "screening": 0.000867, "electrons": "45 σ, 48 π, 20 δ, 4 φ", "spin": 1, "S²": 0.76, "highest_filled_level_eV": -3.27, "dipole_D": 1.11, "next_configuration_eV": 0.15, "starts_tried": 18}, {"distance_Å": 1.5, "screening": 0.000523, "electrons": "45 σ, 48 π, 20 δ, 4 φ", "spin": 1, "S²": 0.76, "highest_filled_level_eV": -3.29, "dipole_D": 1.15, "next_configuration_eV": 0.36, "starts_tried": 18}, {"distance_Å": 1.6, "screening": 0.000285, "electrons": "45 σ, 48 π, 20 δ, 4 φ", "spin": 1, "S²": 0.76, "highest_filled_level_eV": -3.3, "dipole_D": 1.31, "next_configuration_eV": 0.55, "starts_tried": 14}, {"distance_Å": 1.8, "screening": 9e-06, "electrons": "45 σ, 48 π, 20 δ, 4 φ", "spin": 1, "S²": 0.77, "highest_filled_level_eV": -3.36, "dipole_D": 1.81, "next_configuration_eV": 0.86, "starts_tried": 14}, {"distance_Å": 2.0, "screening": -0.000118, "electrons": "45 σ, 48 π, 20 δ, 4 φ", "spin": 1, "S²": 0.77, "highest_filled_level_eV": -3.44, "dipole_D": 2.25, "starts_tried": 14}, {"distance_Å": 2.2, "screening": -0.000171, "electrons": "45 σ, 48 π, 20 δ, 4 φ", "spin": 1, "S²": 0.77, "highest_filled_level_eV": -3.52, "dipole_D": 2.55, "starts_tried": 14}]}, "convergence_with_the_basis": [{"distance_Å": 0.5, "r²SCAN_eV": {"double_zeta": 3634.6, "triple_zeta": 3597.5, "quadruple_zeta": 3589.1}, "triple_over_quadruple_in_%": 0.2}, {"distance_Å": 0.9, "r²SCAN_eV": {"double_zeta": 372.1, "triple_zeta": 364.9, "quadruple_zeta": 362.9}, "triple_over_quadruple_in_%": 0.6}, {"distance_Å": 1.4, "r²SCAN_eV": {"double_zeta": 29.39, "triple_zeta": 29.13, "quadruple_zeta": 28.89}, "triple_over_quadruple_in_%": 0.8}, {"distance_Å": 1.6, "r²SCAN_eV": {"double_zeta": 8.428, "triple_zeta": 8.379, "quadruple_zeta": 8.293}, "triple_over_quadruple_in_%": 1.0}], "against_VASP": {"about": "How close VASP's PAW files can come. These are other runs than those above: r²SCAN without spin and with Fermi smearing of 0.3 eV, for the pair and its atoms, so that both codes treat spin and occupations alike. The values are free energies. VASP had its PBE-made files, a cubic box of 11 Å and the stated cutoff. Its error is against PySCF with all electrons, and includes those of its frozen cores, its overlapping spheres, its cutoff and its box, and that of PySCF's basis. The box's reached 3.5% in tests with Cs, at 3 eV. VASP's error is given as a percentage only where the all-electron repulsion is over 3 eV. A null is a run that didn't converge or finish, as VASP's may not where its spheres overlap far.", "values": [{"distance_Å": 1.1, "all_electrons_eV": 132.4, "VASP_eV": {"Pd and Lu_3 at 400 eV": 54.16, "Pd_pv and Lu at 400 eV": 175.8, "Pd_sv_GW and Lu at 900 eV": 241.0}, "error_in_%": {"Pd and Lu_3 at 400 eV": -59.1, "Pd_pv and Lu at 400 eV": 32.8, "Pd_sv_GW and Lu at 900 eV": 82.1}}, {"distance_Å": 1.2, "all_electrons_eV": 80.96, "VASP_eV": {"Pd and Lu_3 at 400 eV": 32.81, "Pd_pv and Lu at 400 eV": 109.6, "Pd_sv_GW and Lu at 900 eV": 146.7}, "error_in_%": {"Pd and Lu_3 at 400 eV": -59.5, "Pd_pv and Lu at 400 eV": 35.3, "Pd_sv_GW and Lu at 900 eV": 81.2}}, {"distance_Å": 1.3, "all_electrons_eV": 49.21, "VASP_eV": {"Pd and Lu_3 at 400 eV": 20.71, "Pd_pv and Lu at 400 eV": 67.29, "Pd_sv_GW and Lu at 900 eV": 85.73}, "error_in_%": {"Pd and Lu_3 at 400 eV": -57.9, "Pd_pv and Lu at 400 eV": 36.7, "Pd_sv_GW and Lu at 900 eV": 74.2}}, {"distance_Å": 1.4, "all_electrons_eV": 29.26, "VASP_eV": {"Pd and Lu_3 at 400 eV": 13.38, "Pd_pv and Lu at 400 eV": 40.21, "Pd_sv_GW and Lu at 900 eV": 47.79}, "error_in_%": {"Pd and Lu_3 at 400 eV": -54.3, "Pd_pv and Lu at 400 eV": 37.4, "Pd_sv_GW and Lu at 900 eV": 63.3}}, {"distance_Å": 1.5, "all_electrons_eV": 16.64, "VASP_eV": {"Pd and Lu_3 at 400 eV": 8.355, "Pd_pv and Lu at 400 eV": 23.19, "Pd_sv_GW and Lu at 900 eV": 25.36}, "error_in_%": {"Pd and Lu_3 at 400 eV": -49.8, "Pd_pv and Lu at 400 eV": 39.4, "Pd_sv_GW and Lu at 900 eV": 52.4}}, {"distance_Å": 1.6, "all_electrons_eV": 8.67, "VASP_eV": {"Pd and Lu_3 at 400 eV": 4.65, "Pd_pv and Lu at 400 eV": 12.62, "Pd_sv_GW and Lu at 900 eV": 12.62}, "error_in_%": {"Pd and Lu_3 at 400 eV": -46.4, "Pd_pv and Lu at 400 eV": 45.6, "Pd_sv_GW and Lu at 900 eV": 45.6}}, {"distance_Å": 1.8, "all_electrons_eV": 0.589, "VASP_eV": {"Pd and Lu_3 at 400 eV": -0.171, "Pd_pv and Lu at 400 eV": 1.985, "Pd_sv_GW and Lu at 900 eV": 1.436}}, {"distance_Å": 2.0, "all_electrons_eV": -2.409, "VASP_eV": {"Pd and Lu_3 at 400 eV": -2.666, "Pd_pv and Lu at 400 eV": -2.001, "Pd_sv_GW and Lu at 900 eV": -2.18}}, {"distance_Å": 2.2, "all_electrons_eV": -3.327, "VASP_eV": {"Pd and Lu_3 at 400 eV": -3.518, "Pd_pv and Lu at 400 eV": -3.213, "Pd_sv_GW and Lu at 900 eV": -3.239}}, {"distance_Å": 2.4, "all_electrons_eV": -3.369, "VASP_eV": {"Pd and Lu_3 at 400 eV": -3.484, "Pd_pv and Lu at 400 eV": -3.327, "Pd_sv_GW and Lu at 900 eV": -3.322}}]}, "run_times": ["a free atom's levels in PySCF, in r²SCAN and then Hartree–Fock, to choose its frozen core, 2 runs (1 atoms): 4 to 18 s each on 16 vCPUs (AMD EPYC).", "all-electron runs of a free atom in PySCF: a search of its configurations in r²SCAN, and then LDA, PBE0, ωB97M-V, Hartree–Fock, MP2 and CCSD(T), 2 runs (1 atoms): 70 to 147 s each on 16 vCPUs (AMD EPYC).", "all-electron runs of the pair at each distance in PySCF: a search of its configurations in r²SCAN, and then LDA, PBE0, ωB97M-V, Hartree–Fock, MP2 and CCSD(T) (2 atoms): 11,940 s on 32 vCPUs (AMD EPYC).", "a search of the pair's configurations, in all-electron Hartree–Fock in PySCF (2 atoms): 1,672 s on 32 vCPUs (AMD EPYC).", "all-electron runs of a free atom in PySCF, from each high-spin filling of its s and d orbitals: r²SCAN, LDA, PBE0, ωB97M-V, Hartree–Fock, MP2 and CCSD(T), 2 runs (1 atoms): 49 to 289 s each on 16 vCPUs (AMD EPYC, Intel Xeon).", "all-electron r²SCAN single points without spin in PySCF, of the pair and its atoms (2 atoms): 478 s on 16 vCPUs (AMD EPYC)."]}